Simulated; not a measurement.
{"formula": "Nb3Mo3Al2", "space_group": "R32", "property": "optical response and colour of a metal", "method": {"name": "r²SCAN", "program": "dft", "known_error": "In our tests on 21 metals, its reflectance near 633 nm missed the measured one by 4 percentage points in the median, but by 19 to 28 in copper, TiN and AuAl₂, and in an earlier test by 38 in VN."}, "notes": ["The spectrum is that of independent particles, without local fields or spin–orbit coupling. The free electrons' damping isn't calculated, but taken as 0.1 eV. The transitions between bands are smeared by 0.1 eV, and their lifetimes, which would smooth peaks and dips, are left out.", "A reflectance is a flat surface's at normal incidence, and the colour is that of its mirror reflection in daylight. They and ε are means over polarisations. The film is free-standing and has that mean ε, and the sunlight is AM1.5G. The sphere is far smaller than the wavelength, and a value for a range is a mean over photon energy.", "The lowest plasmon is taken as the first energy at which ε₁ rises through zero with an ε₂ under 2, or under 5 if that zero is sharp. The strongest peak of energy loss can lie far higher. Over 8 eV ε₁ often grazes zero, so the plasmon can be many eV wide, and another zero could have counted. Its energy hasn't been tested against measurement."], "values": {"unscreened_plasma_energy_of_free_electrons_eV": 2.94, "polarisation_of_plasmon_and_onset": "none, as they are those of the mean ε", "lowest_plasmon_eV": 20.28, "interband_onset_eV": null, "reflectance_percent": {"450 nm": 57, "550 nm": 55, "633 nm": 57, "650 nm": 57}, "permittivity_at_633_nm": {"ε1": 2.8, "ε2": 27}, "interband_ε2": {"0.5 eV": 112, "0.75 eV": 75, "1 eV": 51, "1.25 eV": 39, "1.5 eV": 30, "2 eV": 27, "3 eV": 24, "5 eV": 14}, "colour_CIELAB": {"L*": 79, "a*": 2, "b*": -1, "C*": 2}, "sunlight_absorbed_by_an_opaque_piece_percent": 38, "daylight_through_a_10_nm_film_percent": 17, "width_of_hyperbolic_range_eV": 0.0, "absorption_of_a_small_sphere_in_water_um2_per_um3": {"400 to 700 nm": 9.8, "700 to 1350 nm": 4.1}, "mean_interband_ε2_from_800_to_2500_nm": 57}, "structure": {"cell": {"a": 7.172, "c": 8.741}, "sites": [["Nb", "9d", 0.7473, 0, 0], ["Mo", "9e", 0.2508, 0, 0.5], ["Al", "6c", 0, 0, 0.2526]], "relaxed_in": "r²SCAN", "starting_structure": "a calculated one from the Materials Project"}, "ground_state": {"method": "r²SCAN", "program": "dft", "energy_above_hull_meV_per_atom": 30, "magnetic_order": "none"}, "notes_on_the_results": {"notes": ["The free electrons' plasma energy is 2.94 eV (2.9 across c and 3.0 along c). The mean ε₁ first rises through zero at 1.58 eV, but with an ε₂ of 29 that is too damped to count as a plasmon. The lowest zero that is sharp, or has little loss, is the plasmon at 20.28 eV.", "The mean ε₂ of the transitions between bands is already over 1 at 0.3 eV, the lowest energy that is looked at, so no onset is given. A clear window, in which it stays under 1 just above the plasmon, is looked for only where the plasmon lies under 5 eV.", "The absorption of a small sphere of it in water has no strong, clear peak between 0.5 and 5 eV, but rises to 37 μm² per μm³ by 5 eV. The sphere's plasmon needs ε₁ near −3.5 and a small ε₂.", "From 1.51 eV to 1.64 eV, ε₁ is negative for one polarisation and positive for another, and that is the widest of several such stretches. But to count as hyperbolic it has to be larger in size than ε₂ in both, and no such range is 0.05 eV wide. Within that stretch it comes nearest at 1.56 eV, where ε is −1.8 + 30i across c and 1.9 + 28i along c."]}, "run_times": {"this_property": ["r²SCAN single point with independent-particle optics (8 atoms, 500 k-points, 115 bands, k·p interpolation between the k-points): 92 s on 4 vCPUs (AMD EPYC)."]}}